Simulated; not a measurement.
{"material": "rutile TiO₂ with 1 W for Ti and 2 N for O in 8 formula units, in the lowest arrangement found, stress-free", "wanted": "its energy against competing phases", "series": ["rutile TiO₂ with n times 1 W for Ti and 2 N for O, in the lowest arrangement found, stress-free: the share changes"], "method": "Plane-wave PAW DFT in VASP 6.6.1 (a patched build, r10), at 0 K and without spin, in a neutral periodic cell, Ti₇WO₁₄N₂. It has a cutoff of 600 eV, mostly the GW potentials, a correction for Pulay stress, and 16 k-points, moved a quarter of a step off Γ. The learned potential PET-MAD relaxed all 29 distinct arrangements of the added and missing atoms. It then searched for distortions from 203 shaken starts, and PBEsol relaxed its lowest 3 minima and went on from the lowest. The arrangements had two searches, of which the second and longer favoured symmetric ones, and replaced the first only if PBEsol put it 3 meV per formula unit lower. Each functional relaxed the atoms and the lattice itself, and went on downhill wherever a vibration at Γ was unstable, alone or with a strain, whose stiffness was taken from the learned potential. So only distortions with this cell's period were tried. Each other phase has its own search and relaxations, in a cell and on a k-mesh of its own. The α-PbO₂-type cell had no test of its vibrations in DFT. HSE06's energies are for the r²SCAN+rVV10 structures, as PBEsol's on a fine k-mesh plus the hybrid's change from it on a coarse one.", "definitions": "A formula unit is that of the undoped host, TiO₂, with its share of any added or missing atoms. Energies have no zero-point or thermal part, and no surfaces. A cell's framework is the bonds of the cations on Ti's sites, up to 1.3 times each one's mean length. The cell counts as its phase while it keeps most of the ideal framework's bonds, gains few others, and keeps roughly its shape, so it may be tilted, distorted, or rebuilt around a dopant. Coordinations are Hoppe's effective ones.", "known_errors": ["Against measurements, where the first method is judged by marks that were set beforehand.", "The enthalpy from undoped rutile to anatase, brookite and α-PbO₂-type TiO₂, in r²SCAN+rVV10, PBEsol, the LDA and HSE06: 3 changes are off by 169%, 287%, 240% and 305% of their mean size (mark 50%); the sign is right in 0, 0, 0 and 0 of 3 (mark 100%). That misses.", "Every method here puts undoped anatase, brookite and α-PbO₂-type TiO₂ below rutile, though all three are measured to lie above it.", "In four cases, finer k-meshes moved these energies by up to 1.5 meV per formula unit (6% of that difference), and HSE06's by up to 4 meV (1% of that one).", "A doped cell is one arrangement, and not an average over them. So the arrangement, and the cell's shape, can decide the sign of a change, and of a trend with the share.", "The learned potential slightly favours polar forms. Of the first 135 cells that were searched again from another seed, two ended lower, by 1 and 4 meV per formula unit. "], "the anatase phase's energy over the rutile one's, in meV per formula unit": {"r²SCAN+rVV10": -18.2, "PBEsol": -70.1, "LDA": -44.9, "HSE06": -102.9, "methods_agree_on_the_sign": "yes"}, "the α-PbO₂-type phase's energy over the rutile one's, in meV per formula unit": {"r²SCAN+rVV10": -23.1, "PBEsol": -17.2, "LDA": -27.6, "HSE06": 5.2, "methods_agree_on_the_sign": "no"}, "changes": {"from": "rutile TiO₂, stress-free", "the anatase phase's energy over the rutile one's, in meV per formula unit": {"r²SCAN+rVV10": -13.9, "PBEsol": -7.3, "LDA": -10.3, "HSE06": -11.6, "methods_agree_on_the_sign": "yes"}, "the α-PbO₂-type phase's energy over the rutile one's, in meV per formula unit": {"r²SCAN+rVV10": 3.5, "PBEsol": 5.2, "LDA": 0.9, "HSE06": 11.4, "methods_agree_on_the_sign": "too close to tell"}}, "each_phase_in_r²SCAN+rVV10": {"rutile": {"space_group": "Cm", "a_b_c_A": [4.62, 4.62, 2.968], "volume_per_formula_unit_A3": 31.67, "mean_bond_A_and_coordination": {"Ti": [1.959, 5.8], "W": [1.91, 4.9]}, "framework's_bonds": {"ideal": 48, "lost": 0, "new": 0}, "largest_shift_from_an_ideal_site_A": 0.22, "HSE06_gap_eV": 3.12}, "anatase": {"space_group": "Cm", "a_b_c_A": [3.859, 3.759, 9.505], "volume_per_formula_unit_A3": 34.46, "mean_bond_A_and_coordination": {"Ti": [1.954, 5.9], "W": [1.904, 4.9]}, "framework's_bonds": {"ideal": 48, "lost": 0, "new": 0}, "largest_shift_from_an_ideal_site_A": 0.28, "HSE06_gap_eV": 2.84}, "α-PbO₂-type": {"space_group": "C2", "a_b_c_A": [4.552, 5.55, 4.899], "volume_per_formula_unit_A3": 30.94, "mean_bond_A_and_coordination": {"Ti": [1.95, 5.5], "W": [1.911, 5.0]}, "framework's_bonds": {"ideal": 48, "lost": 0, "new": 0}, "largest_shift_from_an_ideal_site_A": 0.08, "HSE06_gap_eV": 3.26}}, "run_times": ["a search with the learned potential PET-MAD, 3 runs (24 atoms): 91 to 104 s each on 16 vCPUs (AMD EPYC).", "a search with the learned potential PET-MAD, 3 runs (24 atoms): 117 to 164 s each on 32 vCPUs (AMD EPYC, Intel Xeon).", "PBEsol relaxation in VASP, 14 runs (24 atoms): 70 to 718 s each on 16 vCPUs (AMD EPYC, Intel Xeon).", "PBEsol forces on displaced atoms in VASP, 12 runs (24 atoms): 578 to 1,234 s each on 16 vCPUs (AMD EPYC, Intel Xeon).", "r²SCAN+rVV10 relaxation in VASP, 3 runs (24 atoms): 336 to 1,179 s each on 16 vCPUs (AMD EPYC).", "PBEsol permittivity and Born charges by perturbation theory in VASP, 3 runs (24 atoms): 565 to 1,324 s each on 16 vCPUs (AMD EPYC, Intel Xeon).", "r²SCAN+rVV10 forces on displaced atoms in VASP, 8 runs (24 atoms): 670 to 1,191 s each on 16 vCPUs (AMD EPYC, Intel Xeon).", "r²SCAN+rVV10 relaxation under constant forces in VASP, 5 runs (24 atoms): 837 to 1,559 s each on 16 vCPUs (AMD EPYC, Intel Xeon).", "r²SCAN+rVV10 levels on a fine mesh in VASP (24 atoms): 582 s on 16 vCPUs (AMD EPYC).", "PBEsol relaxation under constant forces in VASP, 2 runs (24 atoms): 687 to 1,190 s each on 16 vCPUs (AMD EPYC).", "PBEsol levels on a fine mesh in VASP, 4 runs (24 atoms): 301 to 583 s each on 16 vCPUs (AMD EPYC).", "LDA relaxation in VASP, 3 runs (24 atoms): 79 to 477 s each on 16 vCPUs (AMD EPYC).", "LDA forces on displaced atoms in VASP, 5 runs (24 atoms): 163 to 819 s each on 16 vCPUs (AMD EPYC, Intel Xeon).", "LDA permittivity and Born charges by perturbation theory in VASP (24 atoms): 795 s on 16 vCPUs (Intel Xeon).", "LDA relaxation under constant forces in VASP, 2 runs (24 atoms): 484 to 730 s each on 16 vCPUs (AMD EPYC, Intel Xeon).", "LDA levels on a fine mesh in VASP (24 atoms): 306 s on 16 vCPUs (AMD EPYC).", "HSE06 single point in VASP, 3 runs (24 atoms): 882 to 996 s each on 32 vCPUs (AMD EPYC, Intel Xeon).", "dielectric-dependent hybrid single point in VASP (24 atoms): 423 s on 32 vCPUs (Intel Xeon)."]}